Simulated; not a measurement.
{"formula": "SrLaMnTaO6", "space_group": "Pc", "property": "phonon spectrum", "method": {"name": "harmonic phonons by finite displacements in r²SCAN+U", "program": "The DFT code for the forces and phonopy 4.13 for the interpolation, with our own scripts for the force constants and sums", "known_error": "In our tests of r²SCAN on magnetic insulators, mostly with a U, the highest optical frequency at Γ, without any longitudinal shift, was typically 1% from the measured one and at worst 35% (17 crystals), and the entropy, which lacks the spins' part, up to 22% too low (4)."}, "notes": ["The force constants are from frozen waves at 8 distinct wavevectors, on a superlattice that is at least 11 Å across.", "Its magnetic state has less symmetry than its space group, as has any distortion that comes with it, which can split modes, and where it makes two kinds of one named point, the softer is listed.", "The LO–TO splitting is from Born charges and ε∞ found by perturbation theory with PBEsol+U, on the crystal as relaxed in PBEsol+U, with a U of 3.9 eV on Mn, so the longitudinal modes and the highest frequency are less sure than the rest.", "The optical frequencies at Γ are without the shift of the longitudinal modes.", "The sums over the modes are given whether or not the crystal survives to each temperature, and leave out anharmonicity, thermal expansion and the spins' part.", "An instability between the calculated wavevectors could be missed, as could a weak one to a uniform strain.", "The Debye temperature is that of a Debye spectrum with the same mean frequency, and can lie far from the usual one, which rests on the sound waves.", "The dispersion's lines are in the reciprocal axes of the conventional cell, and run from Γ up to the wave that doubles the primitive cell. A point with * is interpolated, which is least sure for the lowest branches, and can make a real mode imaginary. At ζ = 0 the longitudinal modes have their shift for that direction. The moments make some equivalent directions unlike. Each line is only one of those, and its indices don't say which.", "Wavevectors q are in the reciprocal axes of the conventional cell.", "The values leave out spin–orbit coupling.", "The remaining notes are on the crystal's structure and ground state.", "In our tests on oxides of divalent Mn or Ni, the gap in r²SCAN with a U was mostly too narrow, by up to 1.8 eV.", "r²SCAN+U can choose the wrong magnetic order, or give one to a crystal that really has none."], "values": {"has_imaginary_modes": false, "highest_frequency_cm-1": 759, "optical_frequencies_at_gamma_cm-1": [76, 85, 96, 103, 113, 115, 122, 128, 129, 134, 139, 142, 152, 152, 160, 165, 180, 185, 194, 200, 203, 203, 209, 217, 230, 242, 253, 258, 262, 263, 281, 285, 286, 299, 313, 317, 357, 364, 385, 399, 417, 419, 424, 433, 473, 509, 518, 522, 526, 533, 542, 545, 548, 550, 662, 746, 758], "highest_longitudinal_frequency_at_gamma_cm-1": 759, "frequencies_at_zone_boundary_cm-1": {"q = (0, 0, 1/2)": [60, 60, 63, 63, 93, 93, 108, 108, 112, 112, 123, 123, 137, 137, 149, 149, 166, 166, 176, 176, 188, 188, 196, 196, 212, 212, 226, 226, 252, 252, 262, 262, 275, 275, 290, 290, 320, 320, 339, 339, 397, 397, 414, 414, 429, 429, 460, 460, 515, 515, 527, 527, 541, 541, 546, 546, 664, 664, 754, 754], "q = (1/2, 1/2, 1/2)": [62, 62, 77, 77, 86, 86, 100, 100, 109, 109, 124, 124, 133, 133, 139, 139, 143, 143, 189, 189, 193, 193, 198, 198, 218, 218, 226, 226, 250, 251, 265, 265, 275, 275, 307, 307, 341, 341, 363, 363, 367, 367, 395, 395, 435, 435, 472, 472, 516, 516, 525, 525, 542, 542, 558, 558, 659, 659, 746, 746], "q = (1/2, 0, 0)": [65, 73, 73, 82, 86, 87, 88, 96, 104, 107, 109, 127, 144, 147, 153, 160, 162, 170, 171, 173, 184, 193, 197, 211, 216, 223, 229, 231, 233, 241, 248, 259, 266, 285, 292, 292, 321, 327, 336, 337, 376, 379, 401, 415, 431, 440, 477, 479, 485, 492, 505, 510, 556, 565, 569, 577, 666, 674, 753, 753], "q = (0, 1/2, 1/2)": [66, 66, 73, 73, 78, 78, 95, 95, 105, 105, 123, 123, 151, 151, 162, 162, 169, 169, 177, 177, 193, 193, 210, 210, 218, 218, 229, 229, 241, 241, 258, 258, 272, 272, 309, 309, 317, 317, 339, 339, 387, 387, 406, 406, 424, 424, 472, 472, 487, 487, 504, 504, 567, 567, 572, 572, 671, 671, 752, 752], "q = (0, 1/2, 0)": [66, 70, 76, 76, 86, 91, 94, 100, 105, 112, 119, 128, 132, 134, 155, 158, 160, 164, 180, 187, 195, 197, 205, 208, 211, 213, 228, 234, 243, 247, 262, 269, 288, 296, 302, 304, 310, 325, 328, 343, 386, 393, 395, 402, 424, 442, 458, 470, 500, 506, 517, 524, 535, 550, 569, 575, 664, 670, 748, 752], "q = (1/2, 0, 1/2)": [68, 68, 74, 74, 88, 88, 100, 100, 107, 107, 128, 128, 137, 137, 149, 149, 162, 162, 166, 166, 196, 196, 205, 205, 216, 216, 220, 220, 245, 245, 265, 265, 270, 270, 291, 291, 328, 328, 346, 346, 380, 380, 397, 397, 443, 443, 470, 470, 492, 492, 533, 533, 551, 551, 562, 562, 667, 667, 752, 752], "q = (1/2, 1/2, 0)": [73, 77, 79, 80, 84, 89, 91, 96, 101, 102, 111, 121, 135, 137, 139, 140, 160, 167, 181, 184, 192, 195, 204, 205, 214, 218, 220, 221, 245, 250, 276, 280, 287, 290, 296, 301, 324, 341, 352, 359, 372, 379, 388, 391, 435, 439, 466, 469, 505, 511, 524, 531, 534, 543, 564, 570, 663, 664, 747, 748]}, "dispersion_cm-1": {"(ζ, 0, 0)": {"ζ = 0": [0, 0, 0, 76, 85, 95, 105, 113, 115, 123, 128, 131, 134, 141, 142, 152, 160, 160, 165, 180, 186, 194, 203, 203, 208, 217, 229, 234, 242, 258, 262, 263, 268, 281, 285, 289, 299, 316, 357, 364, 385, 399, 417, 418, 422, 433, 456, 473, 510, 518, 523, 526, 534, 542, 547, 550, 656, 662, 746, 759], "ζ = 1/4*": [50, 55, 75, 79, 88, 93, 99, 105, 111, 115, 122, 126, 134, 139, 142, 150, 150, 161, 173, 174, 185, 195, 201, 213, 220, 225, 225, 231, 236, 251, 260, 265, 268, 273, 287, 288, 319, 320, 343, 357, 377, 385, 404, 409, 436, 440, 470, 472, 492, 504, 515, 524, 548, 550, 557, 559, 666, 668, 748, 757], "ζ = 1/2": [65, 73, 73, 82, 86, 87, 88, 96, 104, 107, 109, 127, 144, 147, 153, 160, 162, 170, 171, 173, 184, 193, 197, 211, 216, 223, 229, 231, 233, 241, 248, 259, 266, 285, 292, 292, 321, 327, 336, 337, 376, 379, 401, 415, 431, 440, 477, 479, 485, 492, 505, 510, 556, 565, 569, 577, 666, 674, 753, 753]}, "(0, ζ, 0)": {"ζ = 0": [0, 0, 0, 77, 85, 96, 103, 113, 116, 122, 128, 129, 135, 139, 144, 152, 159, 160, 167, 184, 185, 200, 200, 203, 206, 209, 230, 235, 242, 253, 259, 262, 271, 285, 286, 293, 313, 317, 353, 357, 385, 399, 408, 419, 424, 427, 442, 473, 509, 522, 526, 533, 541, 545, 548, 548, 651, 662, 746, 758], "ζ = 1/4*": [40, 47, 66, 77, 85, 95, 102, 108, 111, 115, 122, 128, 132, 138, 145, 152, 159, 164, 177, 183, 186, 198, 202, 207, 209, 219, 221, 236, 244, 250, 265, 271, 276, 283, 289, 301, 316, 325, 342, 347, 381, 391, 406, 413, 421, 440, 450, 472, 508, 514, 515, 525, 535, 549, 561, 568, 657, 665, 746, 757], "ζ = 1/2": [66, 70, 76, 76, 86, 91, 94, 100, 105, 112, 119, 128, 132, 134, 155, 158, 160, 164, 180, 187, 195, 197, 205, 208, 211, 213, 228, 234, 243, 247, 262, 269, 288, 296, 302, 304, 310, 325, 328, 343, 386, 393, 395, 402, 424, 442, 458, 470, 500, 506, 517, 524, 535, 550, 569, 575, 664, 670, 748, 752]}, "(0, 0, ζ)": {"ζ = 0": [0, 0, 0, 76, 85, 95, 105, 115, 115, 125, 128, 131, 134, 142, 150, 152, 155, 160, 165, 180, 185, 194, 201, 203, 204, 217, 228, 242, 243, 255, 258, 263, 263, 281, 285, 299, 302, 316, 357, 364, 385, 399, 414, 417, 424, 433, 435, 473, 511, 518, 526, 530, 536, 542, 545, 550, 655, 662, 746, 759], "ζ = 1/4*": [33, 34, 58, 75, 81, 95, 102, 109, 110, 125, 130, 132, 133, 140, 150, 150, 159, 161, 169, 180, 182, 193, 199, 201, 207, 219, 221, 238, 246, 255, 258, 264, 268, 281, 283, 299, 306, 318, 350, 353, 392, 396, 415, 418, 422, 433, 445, 469, 512, 518, 526, 529, 538, 543, 545, 548, 659, 664, 748, 758], "ζ = 1/2": [60, 60, 63, 63, 93, 93, 108, 108, 112, 112, 123, 123, 137, 137, 149, 149, 166, 166, 176, 176, 188, 188, 196, 196, 212, 212, 226, 226, 252, 252, 262, 262, 275, 275, 290, 290, 320, 320, 339, 339, 397, 397, 414, 414, 429, 429, 460, 460, 515, 515, 527, 527, 541, 541, 546, 546, 664, 664, 754, 754]}}, "density_of_states": {"bin_width_cm-1": 40, "percent_of_modes": [0, 6, 11, 10, 9, 10, 8, 6, 6, 5, 5, 4, 5, 6, 3, 0, 3, 0, 3]}, "mean_frequency_cm-1": 300, "mean_frequency_by_element_cm-1": {"Sr": 137, "La": 126, "Mn": 197, "Ta": 179, "O": 394}, "debye_temperature_of_the_mean_frequency_K": 576, "widest_gap_cm-1": 74, "branch_groups": [{"branches": 48, "range_cm-1": [0, 479], "kinetic_energy_percent": {"O": 51, "Mn": 12, "Sr": 12, "La": 12, "Ta": 12}}, {"branches": 8, "range_cm-1": [485, 577], "kinetic_energy_percent": {"O": 98}}, {"branches": 2, "range_cm-1": [651, 674], "kinetic_energy_percent": {"O": 95}}, {"branches": 2, "range_cm-1": [746, 759], "kinetic_energy_percent": {"O": 99}}], "zero_point_energy_meV_per_atom": 55.9, "vibrational_free_energy_meV_per_atom": {"50 K": 56, "100 K": 53, "200 K": 42, "298 K": 22, "600 K": -78, "1000 K": -268}, "vibrational_entropy_J_per_K_mol_atoms": {"50 K": 1.9, "100 K": 6.6, "200 K": 15.9, "298 K": 23.4, "600 K": 39.0, "1000 K": 51.3}, "isochoric_heat_capacity_J_per_K_mol_atoms": {"50 K": 4.1, "100 K": 9.9, "200 K": 17.0, "298 K": 20.4, "600 K": 23.6, "1000 K": 24.4}, "isochoric_specific_heat_at_298_K_J_per_g_K": 0.365, "mean_on_site_force_constant_N_per_m": {"Sr": 117, "La": 175, "Mn": 138, "Ta": 490, "O": 174}, "rms_displacement_along_one_axis_at_298_K_Å": {"Sr": 0.084, "La": 0.079, "Mn": 0.075, "Ta": 0.06, "O": 0.089}, "rms_displacement_along_one_axis_at_0_K_Å": {"Sr": 0.041, "La": 0.035, "Mn": 0.042, "Ta": 0.027, "O": 0.059}, "rms_displacement_by_axis_at_298_K_Å": {"Sr": {"a": 0.083, "b": 0.086, "c": 0.083}, "La": {"a": 0.079, "b": 0.08, "c": 0.079}, "Mn": {"a": 0.075, "b": 0.075, "c": 0.073}, "Ta": {"a": 0.06, "b": 0.061, "c": 0.06}, "O": {"a": 0.088, "b": 0.09, "c": 0.089}}}, "structure": {"cell": {"a": 5.681, "b": 5.791, "c": 9.863, "beta": 125.13}, "sites": [["Sr", "2a", 0, 0.2137, 0], ["La", "2a", 0.4795, 0.2973, 0.4973], ["Mn", "2a", 0.2414, 0.2455, 0.7498], ["Ta", "2a", 0.7424, 0.2467, 0.2502], ["O", "2a", 0.0751, 0.0564, 0.2978], ["O", "2a", 0.4303, 0.4508, 0.2131], ["O", "2a", 0.5089, 0.038, 0.7021], ["O", "2a", 0.5799, 0.2793, 0.0124], ["O", "2a", 0.8865, 0.2251, 0.4894], ["O", "2a", 0.9933, 0.48, 0.7975]], "relaxed_in": "r²SCAN+U (U = 1.7 eV on Mn)", "starting_structure": "a calculated one from the Materials Project"}, "ground_state": {"method": "r²SCAN+U", "program": "dft", "energy_above_hull_meV_per_atom": 0, "magnetic_order": "antiferromagnetic"}, "notes_on_the_results": {"notes": ["The zone's boundary is listed only where a wave doubles the cell. The softest mode there has 35% of its kinetic energy on Ta, 30% on La, 14% on Sr and 14% on O, and moves the atoms mostly along a.", "The forces are those of its calculated antiferromagnetic order at 0 K."]}, "run_times": {"this_property": ["r²SCAN+U single point, 541 runs (spin-polarised): from 36 s (40 atoms, 32 k-points) to 2.8 min (80 atoms, 16 k-points) on 16 vCPUs, summing to 13 h.", "PBEsol+U single point, 2 runs (40 atoms, spin-polarised): 24 s (16 k-points) and 78 s (80 k-points) on 16 vCPUs (AMD EPYC).", "PBEsol+U relaxation (40 atoms, 16 k-points, spin-polarised, 6 steps): 41 s on 16 vCPUs (AMD EPYC).", "PBEsol+U single point with band energies, 2 runs (40 atoms, 80 k-points, spin-polarised): 2.5 min (bands at 43 k-points) and 3.4 min (bands at 107 k-points) on 16 vCPUs.", "PBEsol+U DFPT permittivity and Born charges with their ground state (40 atoms, 16 k-points, further k-points of its own for the field's response, spin-polarised): 4.3 min on 16 vCPUs (AMD EPYC).", "phonopy, phonon spectrum and thermal properties from given force constants (20 atoms): 30 s on 4 vCPUs (Intel Xeon).", "phonopy, phonon density of states from given force constants (20 atoms): 11 s on 4 vCPUs (Intel Xeon).", "phonopy, phonon dispersion from given force constants (20 atoms): 2 s on 4 vCPUs (Intel Xeon).", "Together these used 215 vCPU-hours."]}}